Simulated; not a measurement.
{"material": "amorphous Ge₃₅Sn₁₅Te₃₅Se₁₅", "nominal_atomic_percent": {"Ge": 35.0, "Se": 15.0, "Sn": 15.0, "Te": 35.0}, "how_its_cells_were_made": "A learned potential (a NEP) cooled 6 melts of about 100 atoms (starting temperature 1200 K) at 0.7 to 2.1 K/ps, under 0.3 GPa, and another, PET-MAD, annealed them. VASP, in r²SCAN+rVV10 without spin, then relaxed each glass's atoms and volume at 0 K. The melts were cooled under a load, which was chosen to bring six trial glasses near their measured densities. So fast a quench leaves more disorder than a real glass has, and the composition may really crystallise or unmix.", "cell": "Number 2 of 6. One cell's values scatter about the glass's.", "atoms_in_the_cell": {"Ge": 35, "Se": 15, "Sn": 15, "Te": 35}, "structure": {"method": "A learned potential's quench, last relaxed in r²SCAN+rVV10 by our DFT code.", "cubic_cell_side_angstrom": 14.38, "positions_angstrom": {"Ge": [[2.67, 4.79, 7.42], [2.15, 4.68, 3.0], [3.76, 0.6, 14.13], [14.29, 2.07, 7.73], [1.05, 10.84, 12.38], [6.92, 13.13, 7.92], [11.5, 12.53, 12.04], [7.34, 11.78, 11.84], [10.9, 6.71, 3.32], [0.02, 9.31, 10.66], [6.72, 10.68, 7.7], [8.49, 3.51, 2.39], [6.44, 9.63, 5.52], [2.32, 1.0, 7.41], [9.0, 10.45, 0.94], [11.49, 1.3, 1.25], [6.14, 0.81, 0.6], [8.08, 5.52, 8.72], [1.58, 13.11, 11.49], [10.16, 5.12, 1.44], [12.25, 10.14, 3.4], [8.0, 13.44, 10.11], [9.1, 7.05, 6.85], [1.8, 2.25, 14.19], [5.1, 10.73, 12.98], [5.07, 2.2, 9.99], [0.21, 13.31, 0.65], [5.67, 5.09, 0.08], [0.91, 4.45, 13.23], [7.86, 8.23, 0.28], [13.48, 0.28, 2.42], [2.79, 4.65, 11.53], [11.35, 4.12, 8.39], [7.22, 8.57, 10.85], [7.32, 13.34, 13.8]], "Se": [[8.15, 14.16, 6.17], [7.25, 1.06, 11.23], [11.77, 9.17, 5.58], [9.68, 4.48, 10.25], [9.95, 1.61, 3.06], [4.72, 13.98, 8.18], [4.82, 3.53, 12.2], [5.97, 8.33, 13.07], [11.95, 6.6, 8.33], [8.29, 10.38, 4.24], [0.8, 2.06, 2.05], [2.97, 6.96, 11.11], [2.55, 3.31, 9.46], [6.45, 6.25, 10.34], [1.91, 13.69, 5.54]], "Sn": [[10.83, 7.63, 10.59], [4.32, 7.12, 8.72], [14.36, 5.75, 9.36], [12.05, 3.11, 4.41], [0.29, 7.56, 5.01], [6.38, 3.03, 4.2], [13.48, 13.23, 4.85], [3.12, 11.87, 7.37], [10.0, 11.53, 5.98], [0.13, 8.14, 0.89], [9.84, 1.86, 11.79], [4.14, 8.48, 2.35], [9.06, 2.04, 7.53], [13.61, 10.64, 7.11], [3.15, 0.75, 3.43]], "Te": [[6.47, 7.08, 6.05], [10.06, 13.97, 14.05], [6.72, 6.95, 2.28], [3.11, 6.77, 4.47], [13.48, 5.94, 2.88], [9.04, 9.75, 8.3], [9.22, 6.21, 13.59], [5.04, 9.97, 9.58], [3.44, 2.83, 5.7], [11.93, 3.6, 0.13], [2.78, 12.93, 1.23], [11.27, 8.67, 1.44], [9.62, 10.56, 12.51], [4.29, 10.59, 4.45], [6.18, 11.51, 1.0], [6.46, 3.6, 7.87], [12.17, 10.32, 9.72], [13.4, 11.16, 14.05], [4.44, 3.53, 2.01], [0.08, 0.53, 12.88], [14.37, 4.51, 6.53], [13.44, 7.29, 12.1], [1.11, 8.62, 8.32], [7.57, 2.92, 14.3], [4.03, 13.95, 11.72], [11.08, 12.43, 3.09], [2.33, 6.03, 0.55], [2.63, 9.58, 13.94], [6.34, 0.23, 3.14], [0.76, 13.04, 9.04], [10.51, 14.03, 9.77], [12.17, 0.93, 6.47], [9.6, 4.31, 5.52], [0.51, 10.14, 3.35], [13.2, 2.86, 10.07]]}}, "density": {"method": "The volume that VASP's r²SCAN+rVV10 gave after the learned potential's quench.", "known_error": "It was about 4% under the measured density in 32 chalcogenide glasses and films.", "g_per_cm3": 5.57}, "thermal_conductivity": {"method": "Calculated by the harmonic theory of Allen and Feldman, in r²SCAN+rVV10 without spin, by our plane-wave PAW DFT code. That relaxed the cell's atoms again at its volume, to 0.003 eV/Å, and found its force constants by perturbation theory, at 300 eV and Γ. They were interpolated to 4×4×4 wavevectors. The long-ranged forces of the Born charges are left out in this cell, where the filled and empty levels at that k-point, which may be a defect's, lie within 0.5 eV, and the levels there are smeared by 0.05 eV. A mode's diffusivity sums its couplings to the others by the heat flux, and we gave that sum's delta function a Gaussian's standard deviation of 0.33 meV, which is four spacings of the lower half of the modes. The modes have Bose–Einstein statistics, and the structure is frozen at every temperature. Anharmonicity, the long free paths of sound waves, any electrons' heat and a film's interfaces are left out.", "known_error": "It usually reads low, and it failed its check on changes. For about 35 chalcogenide glasses and films at room temperature, it gave a median of about 0.75 of the measured value, and 0.6 to 1.15 for eight in ten. Most bulk selenides read about 0.7, as did Ge₂Sb₂Te₅, the best-measured film, while one laboratory's films and two Te-rich glasses mostly read high. It followed the changes among bulk Ge–Ga–Se glasses, but among like tellurides it did worse than assuming none. Other temperatures are unchecked, and many such glasses soften or crystallise below 600 K.", "at_300_k_w_per_m_k": 0.177, "along_x_y_and_z_at_300_k_w_per_m_k": [0.172, 0.192, 0.168], "by_temperature_w_per_m_k": {"100 K": 0.164, "150 K": 0.172, "200 K": 0.175, "250 K": 0.176, "300 K": 0.177, "400 K": 0.178, "500 K": 0.178, "600 K": 0.179}}, "notes_on_the_results": {"remarks": ["1 of the 6 melts showed Bragg peaks at first, and ended amorphous only when cooled again, faster."]}, "run_times": ["r²SCAN+rVV10 relaxation, perturbation theory and Allen–Feldman sums in our DFT code (100 atoms): 1,070 s on 16 vCPUs (AMD EPYC)."]}